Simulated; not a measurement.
{"formula": "BaMgF4", "space_group": "Cmc2_1", "property": "relaxed structure and ground state", "method": {"name": "LDA", "program": "dft", "in_general": "The crystal is relaxed with density functional theory in a plane-wave PAW code, using LDA, the local density approximation, with spin. DFT starts from a learned potential's guess (PET-MAD or PET-OMat) where that lies near the starting structure, and from the starting structure too where the guess goes far. A few collinear magnetic orders are tried wherever a moment survives, and the relaxation keeps the starting symmetry unless such an order lowers it. All this is at 0 K, for perfectly ordered crystals, without zero-point energy, spin–orbit coupling, a Hubbard U or long-range dispersion forces.", "caveats": ["Its PAW files were made for PBE, and in tests two programs' LDA formation energies typically differed by 0.01 eV per atom, and by 0.02 in oxides."]}, "values": {"volume_Å3_per_atom": 13.62, "density_g_per_cm3": 4.83, "formation_energy_eV_per_atom": -3.958, "band_gap_eV": 7.2, "least_direct_gap_eV": 7.21, "magnetic_order": "none"}, "structure": {"cell": {"a": 4.042, "b": 14.153, "c": 5.713}, "sites": [["Ba", "4a", 0, 0.1481, 0], ["Mg", "4a", 0, 0.4138, 0.0386], ["F", "4a", 0, 0.0784, 0.5479], ["F", "4a", 0, 0.3022, 0.2367], ["F", "4a", 0, 0.3317, 0.7725], ["F", "4a", 0, 0.4736, 0.352]], "relaxed_in": "LDA", "starting_structure": "a measured one from the Crystallography Open Database", "before_relaxation": {"space_group": "Cmc2_1", "cell": {"a": 4.127, "b": 14.515, "c": 5.82}, "sites": [["Ba", "4a", 0, 0.1483, 0], ["Mg", "4a", 0, 0.4145, 0.0342], ["F", "4a", 0, 0.0789, 0.5434], ["F", "4a", 0, 0.3045, 0.2297], ["F", "4a", 0, 0.3347, 0.7692], ["F", "4a", 0, 0.4755, 0.345]]}}, "measured": ["Measured at 250 K: a = 4.127 Å, b = 14.515 Å and c = 5.820 Å (Posse et al., Acta Crystallographica B, 2009; COD 2104451). The relaxed volume is 6.3% smaller. In the measured cell, the relaxed fractional coordinates put every atom within 0.05 Å of its measured place."], "notes_on_the_results": {"notes": ["Relaxed BaMgF₄: space group Cmc2_1, 12 atoms in the primitive cell, 13.62 Å³ per atom, 4.83 g/cm³", "Neighbours: Ba has 11 F at 2.57 to 3.28 Å [2 more F at 3.77 Å]. Mg has 6 F at 1.91 to 2.02 Å [MgF₆ octahedron, angles 80 to 98°]. F1 has 2 Mg at 2.02 Å (173° apart) and 3 Ba (1 at 2.76, 1 at 3.22 and 1 at 3.28 Å). F2 has 1 Mg at 1.94 Å and 3 Ba (1 at 2.57 and 2 at 2.62 Å). F3 has 1 Mg at 1.91 Å and 3 Ba (2 at 2.57 and 1 at 2.91 Å). F4 has 2 Mg at 1.92 and 1.98 Å (149° apart) and 2 Ba at 2.79 Å. The shortest Ba–Mg distance is 3.43 Å and Mg–Mg 3.76 Å.", "Formation energy: −3.958 eV per atom, from bcc Ba (space group Im-3m), hcp Mg (space group P6_3/mmc) and F₂ molecules.", "Magnetism: no moments survive from a start with parallel spins.", "Band gap (LDA): 7.20 eV, indirect, from a point near k = (0.23, 0.05, 0.38) to Γ. The least direct gap is 7.21 eV, at Γ. Here k is in the reciprocal axes of the conventional cell."]}, "run_times": {"this_calculation": ["LDA single point, 2 runs (12 atoms): 7 s (216 k-points) and 9 s (60 k-points, spin-polarised) on 4 vCPUs (AMD EPYC).", "LDA relaxation (12 atoms, 60 k-points, 8 steps): 21 s on 4 vCPUs (AMD EPYC).", "LDA single point with band energies, 3 runs (12 atoms, 60 k-points): from 5 s (bands at 15 k-points) to 11 s (bands at 83 k-points) on 4 vCPUs (AMD EPYC), summing to 23 s.", "Together these used 4.0 vCPU-minutes."]}}